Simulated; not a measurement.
{"formula": "Na3Li2TlI6", "space_group": "C2/m", "property": "relaxed structure and formation energy", "method": {"name": "r²SCAN+rVV10", "program": "our DFT code"}, "notes": ["The values with spin–orbit coupling rest on a further run, with no atom moved. All the others leave it out. In our tests on six compounds, our DFT code and VASP differed by 0.01 eV per atom on average in the coupling's effect on the formation energy.", "The hull is built from a list of measured and predicted phases of these elements, in the same method. Most of those were relaxed by a learned potential and then loosely by DFT, which in a few left the potential's cell as it was.", "Without spin–orbit coupling, which lowers free atoms of Tl, Pb, Bi and Po, the cohesive energy is too high.", "A label such as Na1 counts that element's sites, in the structure's order.", "The formation energy is relative to bcc Na, bcc Li, hcp Tl and solid I₂.", "Our list of phases has no other structure of this formula, so none was compared.", "Without spin–orbit coupling, the gap in r²SCAN+rVV10 of a halide of Tl or Pb is typically about 10% too narrow.", "With spin–orbit coupling a gap in r²SCAN+rVV10 is usually too narrow, so it needn't be nearer the real one than the gap without."], "values": {"formation_energy_eV_per_atom": -1.277, "energy_above_hull_meV_per_atom": 35, "cohesive_energy_eV_per_atom": 2.75, "band_gap_eV": 3.5, "gap_is_direct": false, "least_direct_gap_eV": 3.77, "density_g_per_cm3": 4.43, "volume_Å3_per_atom": 32.73, "magnetic_order": "none", "formation_energy_with_spin_orbit_eV_per_atom": -1.252, "band_gap_with_spin_orbit_eV": 3.18, "least_direct_gap_with_spin_orbit_eV": 3.39, "dimensions_of_bonding": 3, "is_polar": false, "nearest_neighbours_Å": {"Li–I": 2.96, "Na–I": 3.07, "Tl–I": 3.35}, "neighbours": {"Na1": "6 I (4 at 3.07 and 2 at 3.26 Å) [NaI₆ octahedron, angles 86 to 94°]", "Na2": "6 I at 3.12 to 3.31 Å [NaI₆ octahedron, angles 85 to 98°]", "Li": "6 I at 2.96 to 3.22 Å [LiI₆ octahedron]", "Tl": "6 I at 3.35 Å [TlI₆ octahedron, angles 84 to 96°]", "I1": "3 Li (1 at 2.96 and 2 at 3.09 Å) and 3 Na (1 at 3.26 and 2 at 3.29 Å)", "I2": "3 Na (1 at 3.12 and 2 at 3.31 Å), 2 Li at 3.15 Å and 1 Tl at 3.35 Å", "I3": "3 Na (2 at 3.07 and 1 at 3.22 Å), 1 Li at 3.22 Å and 2 Tl at 3.35 Å"}, "lowest_mixture_of_other_formulas": [{"formula": "NaI", "space_group": "Fm-3m", "share_of_atoms": 0.5, "formation_energy_eV_per_atom": -1.472, "structure_is_from": "the Materials Project"}, {"formula": "LiI", "space_group": "Fm-3m", "share_of_atoms": 0.333, "formation_energy_eV_per_atom": -1.365, "structure_is_from": "the Materials Project"}, {"formula": "TlI", "space_group": "Cmcm", "share_of_atoms": 0.167, "formation_energy_eV_per_atom": -0.724, "structure_is_from": "the Materials Project"}], "energy_above_that_mixture_meV_per_atom": 35}, "structure": {"cell": {"a": 19.617, "b": 4.486, "c": 9.155, "beta": 102.83}, "sites": [["Na", "2a", 0, 0, 0], ["Na", "4i", 0.3379, 0, 0.6673], ["Li", "4i", 0.3256, 0, 0.1553], ["Tl", "2c", 0, 0, 0.5], ["I", "4i", 0.1706, 0, 0.0745], ["I", "4i", 0.1751, 0, 0.6033], ["I", "4i", 0.506, 0, 0.7742]], "relaxed_in": "r²SCAN+rVV10", "before_relaxation": {"source": "a calculated one from the Alexandria database", "space_group": "C2/m", "cell": {"a": 20.826, "b": 4.502, "c": 9.295, "beta": 103.93}, "sites": [["Na", "2a", 0, 0, 0], ["Na", "4i", 0.3315, 0, 0.6659], ["Li", "4i", 0.3107, 0, 0.1493], ["Tl", "2c", 0, 0, 0.5], ["I", "4i", 0.1702, 0, 0.0594], ["I", "4i", 0.1752, 0, 0.6089], ["I", "4i", 0.487, 0, 0.7654]]}}, "notes_on_the_results": {"notes": ["DFT reaches this structure both by itself and after a learned potential has taken the relaxation's first steps. No distortion of lower symmetry was looked for, except any that an order of spins or orbitals brings, so the crystal may be unstable against one.", "Through its 6 I, Na1 shares edges with 6 Na, 4 Li and 2 Tl, and corners with 2 Li and 4 Tl. Through its 6 I, Na2 shares edges with 6 Na, 4 Li and 2 Tl, and corners with 5 Li and 1 Tl. Through its 6 I, Li shares edges with 6 Na, 4 Li and 2 Tl, and corners with 6 Na. Through its 6 I, Tl shares edges with 6 Na, 4 Li and 2 Tl, and corners with 6 Na.", "No moments survive from a start with parallel spins.", "The band gap is indirect, from a point near k = (0, 0.07, 0.5) to a point near k = (0.96, 0.43, 0). The least direct gap lies at the zone-boundary point k = (1, 0, −0.5). Here k is in the reciprocal axes of the conventional cell."], "on_the_method": {"known_error": "On compounds with a large volume per atom in our tests, it missed measured formation enthalpies by 0.06 eV per atom and volumes by 1.7% on average. Its competing phases and elements may have used any of our builds. Put on one zero, their energies agreed within 0.13 meV per atom in nine of ten, but about one magnetic run in fifty ended in another state."}}, "run_times": {"relaxation_and_ground_state": ["The learned potential PET-MAD, first guess at the structure, which DFT may not use (12 atoms): 16 s on 4 vCPUs (Intel Xeon).", "Our DFT code, r²SCAN+rVV10 single point, 3 runs (12 atoms): from 15 s (25 k-points) to 31 s (24 k-points, spin-polarised) on 4 vCPUs (Intel Xeon), summing to 75 s.", "Our DFT code, r²SCAN+rVV10 relaxation, 2 runs (12 atoms): 17 s (108 k-points, 2 steps) and 25 s (25 k-points, 6 steps) on 16 vCPUs (Intel Xeon).", "Our DFT code, r²SCAN+rVV10 relaxation (12 atoms, 15 k-points, 5 steps): 23 s on 4 vCPUs (Intel Xeon).", "Our DFT code, r²SCAN+rVV10 single point with band energies, 2 runs (12 atoms, 24 k-points): 6 s (bands at 42 k-points) and 11 s (bands at 79 k-points) on 16 vCPUs (AMD EPYC).", "Our DFT code, r²SCAN+rVV10 single point with band energies (12 atoms, 24 k-points, bands at 15 k-points): 23 s on 4 vCPUs (Intel Xeon).", "Our DFT code, r²SCAN+rVV10+SOC single point with band energies, 2 runs (12 atoms, 25 k-points): 12 s (with a search for the band edges over many further k-points) and 18 s (bands at 14 k-points) on 16 vCPUs.", "Together these used 33 vCPU-minutes."]}}